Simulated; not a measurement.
{"formula": "PuSi2", "space_group": "P6/mmm", "property": "relaxed structure and formation energy", "method": {"name": "r²SCAN", "program": "dft", "known_error": "On compounds of Pa to Cm in our tests, with or without rVV10, it missed over 50 measured formation enthalpies by 0.07 to 0.08 eV per atom and 147 volumes by 2.2% on average."}, "notes": ["A learned potential took the relaxation's first steps, and DFT finished it. No distortion of lower symmetry was looked for, except any that an order of spins or orbitals brings, so the crystal may be unstable against one.", "The values with spin–orbit coupling rest on a further run, with no atom moved and the spins started along c. All the others leave it out. With Pa to Cm we haven't tested the coupling's effect on the formation energy, which can differ much between functionals.", "The hull is built from a list of measured and predicted phases of these elements, in the same method. Most of those were relaxed by a learned potential and then loosely by DFT, which in a few left the potential's cell as it was.", "In our tests the cohesive energies of Th to Cm missed by up to 1 eV per atom.", "The density takes Pu's mass number as 244.", "The states at the Fermi level are averaged over about 0.1 eV.", "A partly filled 5f shell has several states in r²SCAN, and a calculation can end in one that is up to 0.1 eV per atom above the lowest, with another gap and another ranking of the magnetic orders. In our tests, r²SCAN's volumes for metals with moments on plutonium ran from 6% too small to 10% too large.", "The moments on plutonium are the spins alone, without the orbital moment, which opposes the spin and is usually as large or larger. The real moments on plutonium, and their order, may be quite different, and in many such metals they vanish. With five 5f electrons plutonium's real moment is about 1 μB at most, and with six it is zero, so a larger spin here doesn't mean a larger real moment.", "Plutonium has no stable isotope, so this crystal is radioactive.", "DFT can miss strong correlation in the 5f bands of plutonium, so the real states at the Fermi level may be quite different.", "r²SCAN can give a metal moments that are too large, or that the real one lacks, and can choose the wrong order."], "caution": "Some of these results are doubtful; see the notes after them.", "values": {"formation_energy_eV_per_atom": -0.61, "energy_above_hull_meV_per_atom": 0, "cohesive_energy_eV_per_atom": 4.8, "band_gap_eV": 0.0, "states_at_fermi_level_per_eV_per_atom": 0.42, "unenhanced_sommerfeld_coefficient_mJ_per_K2_per_mol_of_atoms": 1.0, "density_g_per_cm3": 8.85, "volume_Å3_per_atom": 18.78, "magnetic_order": "antiferromagnetic", "kind_of_order_is_decided_in_this_method": false, "net_moment_μB_per_formula_unit": 0.0, "formation_energy_with_spin_orbit_eV_per_atom": -0.609, "band_gap_with_spin_orbit_eV": 0.0, "states_at_fermi_level_with_spin_orbit_per_eV_per_atom": 0.52, "dimensions_of_bonding": 3, "is_polar": false, "nearest_neighbours_Å": {"Si–Si": 2.32, "Pu–Si": 3.07}, "neighbours": {"Pu": "12 Si at 3.07 Å", "Si": "3 Si at 2.32 Å and 6 Pu at 3.07 Å"}, "lowest_mixture_of_other_formulas": [{"formula": "Pu2Si3", "space_group": "Cmcm", "share_of_atoms": 0.833, "formation_energy_eV_per_atom": -0.639, "structure_is_from": "Alexandria"}, {"formula": "Si", "share_of_atoms": 0.167}], "energy_above_that_mixture_meV_per_atom": -78}, "measured": ["Measured: density 9.18 g/cm³ (β, hexagonal β-USi2 type, X-ray density).", "Measured: density 9.18 g/cm³ (β, pycnometric).", "Measured: density 9.18 g/cm³ (β, hexagonal, theoretical density).", "Measured on PuSi2 (I41/amd): volume 17.99 Å³/atom (diffraction)."], "structure": {"cell": {"a": 4.022, "c": 4.021}, "sites": [["Pu", "1a", 0, 0, 0], ["Si", "2d", "1/3", "2/3", 0.5]], "relaxed_in": "r²SCAN", "before_relaxation": {"source": "a calculated one from the Materials Project", "space_group": "P6/mmm", "cell": {"a": 4.032, "c": 4.004}, "sites": [["Pu", "1a", 0, 0, 0], ["Si", "2d", "1/3", "2/3", 0.5]]}}, "notes_on_the_results": {"notes": ["The formation energy is relative to distorted δ-Pu (not its usual form, antiferromagnetic in r²SCAN, unlike the real metal) and diamond Si.", "Another structure of this formula, a measured one (COD 1537743) in space group I4_1/amd, lies 22 meV per atom above the crystal.", "The relaxed crystal is itself among the listed phases, one from the Materials Project, and the Materials Project or the COD lists a sample in its space group.", "In its magnetic order, a distortion strains the crystal by up to 0.3%, which is averaged out in the structure that is given.", "Its orders lie further apart than couplings of spins could put them, mostly by their fillings of the 5f orbitals, so the order is in doubt."]}, "run_times": {"relaxation_and_ground_state": ["r²SCAN single point, 8 runs (spin-polarised): from 8 s (3 atoms, 6×6×6 k-mesh) to 54 s (6 atoms, 500 k-points, light settings) on 4 vCPUs (AMD EPYC), summing to 3.4 min.", "r²SCAN single point, 2 runs (12 atoms, 360 k-points, spin-polarised, light settings): 20 to 38 s each on 16 vCPUs (AMD EPYC).", "r²SCAN relaxation (3 atoms, 810 k-points, spin-polarised, 6 steps): 39 s on 4 vCPUs (AMD EPYC).", "r²SCAN relaxation, 3 runs (spin-polarised): from 24 s (6 atoms, 336 k-points, 5 steps) to 50 s (3 atoms, 17×17×17 k-mesh, 5 steps) on 16 vCPUs (AMD EPYC), summing to 2.0 min.", "r²SCAN single point with band energies (6 atoms, 720 k-points, bands at 312 k-points, spin-polarised): 24 s on 16 vCPUs (AMD EPYC).", "r²SCAN single point with density of states (6 atoms, 245 k-points, 1,960-point k-mesh for the density of states, spin-polarised): 14 s on 16 vCPUs (AMD EPYC).", "r²SCAN+SOC single point with density of states (6 atoms, 245 k-points, 1,960-point k-mesh for the density of states): 83 s on 16 vCPUs (AMD EPYC).", "Together these used 96 vCPU-minutes."]}}